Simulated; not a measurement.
{"property": "capture of carriers at a defect's level", "host": "tetragonal SrTiO₃", "formula": "SrTiO3", "space_group": "I4/mcm", "defect": "a vacancy of Ti", "symbol": "v_Ti", "level": "(-1/-2)", "method": "Every value is calculated by DFT, and not measured, in our plane-wave PAW DFT code. Each is under its method's name: the screened hybrid HSE06; DD-r²SCAN, which is r²SCAN with a share of 1/ε∞ = 0.177 of unscreened exact exchange; the middle-range hybrid HISS; or plain r²SCAN, whose gap is too narrow. The cell has 130 sites, on r²SCAN's lattice, with one mean-value k-point and smooth cutoffs centred on 510 eV (HSE06 and HISS) and 540 eV (DD-r²SCAN and r²SCAN). Each charge's start came from a search of many sites, shapes and spins in r²SCAN and HSE06, on an earlier build. HSE06 relaxed those starts. To find two states that a downhill path joins, one charge's structure is then given the other charge and relaxed. Each method relaxed both states at those spins, and followed each along the line through the minima, with closed shells kept unpolarised. Lower electronic states were searched for at both minima's structures, and not at the other points. The points take a looser SCF tolerance than the default, which moved a test's energy by under 0.2 meV. Where the carrier leaves its orbital on the defect, the difference of the two curves is extended as a straight line. Levels have Kumagai and Oba's correction (Phys. Rev. B 89, 195205), and count from that method's own band edges. The ions beyond the cell are added, as a second vibration that a point charge displaces, to the relaxation energies, Huang–Rhys factors, light, barriers and cross-sections. Cross-sections follow Alkauskas, Yan and Van de Walle (Phys. Rev. B 90, 075202), on each method's anharmonic curves. All take HSE06's electron–phonon coupling with the bands within 26 meV of the edge, uncorrected for the cell's charge, and a point charge's Sommerfeld factor at HSE06's harmonic mean mass. That analysis is by our own code. There is no spin–orbit coupling, dispersion term, vibrational entropy or narrowing of the gap by vibrations.", "lab_check": {"result": "This kind missed most of the marks that were set before it was compared with measurements. Only its levels passed. The figures are HSE06's, mostly for Si, Ge and GaN, and no gate oxide or silicon nitride was checked.", "levels": "Passed in HSE06 and DD-r²SCAN, and missed in the other two. 55 of 57 were found, and missed by 0.13 eV on average (10% of the gap), and by up to 0.67. DD-r²SCAN's missed by 0.13, HISS's by 0.18 and r²SCAN's by 0.28. Differences within a host missed by 0.14 eV, which is 90% of their mean size, though those over 0.2 eV had the right sign in 93% of pairs. The only three in oxides (Ga₂O₃ and ZnO) were all about 0.4 eV too shallow (34 to 71% of their depth). HSE06's gaps of GaN and AlN are 8% too narrow, and the other hybrids' 5 to 16% too wide. Oxides' gaps may be further off.", "relaxation_energies": "Missed. 20 were too large by 0.17 eV on average (53% of the measured mean), as an offset and not a factor, and the other hybrids' were larger still. In GaN about 0.07 eV of that comes from how the measured ones are defined. Changes within a host were good to 28%, and those over 0.1 eV had the right sign in 96% of pairs. Ten phonon energies were 37% too low, largely as they leave out the ions beyond the cell.", "light": "Missed. All 16 energies were too low, by 0.45 eV on average (17%; DD-r²SCAN's missed by 12% and HISS's by 11%) and by up to 1.3 in ZnO, though changes over 0.2 eV within a host all had the right sign. Ten widths in GaN were within 11% on average, but their order was unreliable.", "cross_sections": "Missed badly. 30 of 44 got a value. The 16 that release under three times their relaxation energy were off by a median factor of 10, and by up to 10⁵. The other 14 were off by a median factor of about 6,000, and by up to 10¹⁰ or more, nearly all too low, as were all 7 at attractive centres.", "barriers": "Missed. The cross-sections' own had a value for only 11, which missed by 0.02 eV on average, or as much as their size. Of the 16 classical barriers on the curves, 8 were under 0.1 eV, and the rest were 0.12 to 2.3 eV. So a high barrier or a small cross-section here doesn't show that the real capture is slow."}, "known_error": "A random sample, of 69 levels of 25 defects, was repeated in HSE06 in a cell about twice as large, at one k-point. In gaps over 2 eV the levels moved by 0.3% of the gap on average, the relaxation energies by 1.5% of their mean and the barriers by 5% of theirs. In narrower gaps those were 1.3%, 7% and 27%, the last mostly in a few cases. Cross-sections typically moved under twofold, but at worst by over 10⁵ (in Ge). By the later, fuller set of those repeats, about one in nine distances between the minima, and one in seven Huang–Rhys factors, moved by 10% or more. Searching 26 crossings in all coordinates changed their barriers by about 20% of their mean, and lowered 5 by over 0.1 eV. In a small cell, VASP's HSE06 repeated 172 sums of the two relaxation energies to 0.3% of their mean in the wider gaps, and to 0.5% in the narrower. In one more it ended in another electronic state, and was 55% higher. A barrier that rests on an extended curve is rough. Searching 61 defects again, with three times the random moves, found a lower state at 7 of their 183 stable charges (4%).", "definitions": "Q is the mass-weighted distance along the straight line from the higher charge's minimum (x = 0) to the lower's (x = 1). A charge's relaxation energy is its energy at the other's structure above its own minimum. Its phonon energy is from the cell's curvature along Q about that minimum, and its Huang–Rhys factor counts the phonons in its relaxation. A barrier on the curves is the least classical energy at which the two states meet, with the carrier at its band's edge. Tunnelling or a crossing off the line can make a real activation energy far lower, and a repulsive centre's field adds to it. Marcus's is (released − λ)²/4λ, for the mean relaxation energy λ, where the two are within twofold. A capture is inverted if it releases more than the final charge's relaxation energy. Light's energies are vertical ones, between the level and that band's edge. They're given where they lie in the gap and both charges keep the carrier on the defect, and don't show that it glows. A width is at half height, for a Gaussian. It takes one vibration along the line for all those in the cell, and so is narrower than they would give wherever soft and stiff ones both take part. A cross-section is for direct capture by many phonons alone, into one final structure, and is the coefficient over √(3kT/m), with the density-of-states mass. It leaves out capture through excited or hydrogen-like states, other vibrations, Auger capture and light, so a real one can be far larger. The carrier is taken to be in its band, though many oxides trap holes by themselves. A host's atom between the sites, with an empty site beside it, has sometimes just swung aside by about 1 Å, with its bonds whole. A small v is a vacancy.", "notes_with_values_in_HSE06_unless_they_name_another_method": ["This host has a very soft polar vibration, so its values depend more than most on the cell and the lattice.", "Some of these results are doubtful; see the notes after them."], "band_gap_eV": {"HSE06": 3.35, "DD-r²SCAN": 3.75, "HISS": 4.06, "r²SCAN": 2.3}, "level_above_valence_band_eV": {"HSE06": 1.79, "DD-r²SCAN": 1.98, "HISS": 2.28, "r²SCAN": 1.05}, "distance_between_the_minima_u½Å": {"HSE06": 3.04, "DD-r²SCAN": 3.03, "HISS": 2.9, "r²SCAN": 3.32}, "longest_move_of_an_atom_Å": {"HSE06": 0.28, "DD-r²SCAN": 0.29, "HISS": 0.24, "r²SCAN": 0.31}, "part_of_each_relaxation_energy_from_ions_beyond_the_cell_eV": 0.31, "states": [{"charge": -1, "net_spin_μB": 1, "structure_in_HSE06": "One O lies between the sites, with 1 O at 1.30 Å and 2 Sr at 2.49 to 2.50 Å. A 6-fold site of O is empty, 1.22 Å from the O. A 6-fold site of Ti is empty, 1.50 Å from the O. The two empty sites are 1.96 Å apart.", "relaxation_is_a_rough_one_from_an_extended_curve_in": "r²SCAN", "relaxation_energy_eV": {"HSE06": 1.43, "DD-r²SCAN": 1.43, "HISS": 1.55, "r²SCAN": 1.16}, "phonon_energy_meV": {"HSE06": 33, "DD-r²SCAN": 33, "HISS": 37, "r²SCAN": 27}, "Huang_Rhys_factor": {"HSE06": 37.0, "DD-r²SCAN": 37.0, "HISS": 37.0, "r²SCAN": 34.0}}, {"charge": -2, "net_spin_μB": 0, "structure_in_HSE06": "One O lies between the sites, with 1 O at 1.45 Å and 2 Sr at 2.35 Å. A 6-fold site of O is empty, 1.35 Å from the O. A 6-fold site of Ti is empty, 1.60 Å from the O. The two empty sites are 1.96 Å apart.", "relaxation_energy_eV": {"HSE06": 1.51, "DD-r²SCAN": 1.54, "HISS": 1.61, "r²SCAN": 1.35}, "phonon_energy_meV": {"HSE06": 35, "DD-r²SCAN": 36, "HISS": 37, "r²SCAN": 31}, "Huang_Rhys_factor": {"HSE06": 38.0, "DD-r²SCAN": 38.0, "HISS": 38.0, "r²SCAN": 37.0}}], "electron_capture": {"reaction": "v_Ti(-1) + e⁻ → v_Ti(-2)", "centre": "repulsive", "energy_released_eV": {"HSE06": 1.56, "DD-r²SCAN": 1.77, "HISS": 1.78, "r²SCAN": 1.25}, "barrier_on_the_curves_eV": {"HSE06": 0.0, "DD-r²SCAN": 0.01, "HISS": 0.0, "r²SCAN": 0.0}, "Marcus's_barrier_eV": {"HSE06": 0.0, "DD-r²SCAN": 0.01, "HISS": 0.01, "r²SCAN": 0.0}, "emitted_light_eV": {"DD-r²SCAN": 0.23, "HISS": 0.17}, "absorbed_light_that_frees_the_carrier_eV": {"HSE06": 2.99, "DD-r²SCAN": 3.2, "HISS": 3.33}, "doubts_on_the_cross_section": "The coupling along the line is very weak, as it is where symmetry forbids it, so other vibrations, or a band just past the edge, may carry the capture.", "direct_multiphonon_cross_section_at_300_K_cm²": {"HSE06": 1.1e-16, "DD-r²SCAN": 8.7e-17, "HISS": 8.5e-17, "r²SCAN": 1.3e-16}, "its_range_among_the_hybrids_in_decades": 0.1, "in_HSE06": {"coupling_eV_per_u½Å": 0.0029, "coupling_taken_at": "v_Ti(-2)", "Sommerfeld_factor_at_300_K": 0.83, "coefficient_at_300_K_cm³_per_s": 1.2e-09, "cross_section_cm²": {"150 K": 1.6e-16, "450 K": 8e-17}, "its_activation_energy_near_300_K_eV": -0.02}}, "hole_capture": {"reaction": "v_Ti(-2) + h⁺ → v_Ti(-1)", "centre": "attractive", "energy_released_eV": {"HSE06": 1.79, "DD-r²SCAN": 1.98, "HISS": 2.28, "r²SCAN": 1.05}, "barrier_rests_on_an_extended_curve_in": "HSE06, DD-r²SCAN and r²SCAN", "barrier_on_the_curves_eV": {"HSE06": 0.03, "DD-r²SCAN": 0.07, "r²SCAN": 0.0}, "Marcus's_barrier_eV": {"HSE06": 0.02, "DD-r²SCAN": 0.04, "HISS": 0.08, "r²SCAN": 0.01}, "emitted_light_eV": {"HSE06": 0.36, "DD-r²SCAN": 0.55, "HISS": 0.73}, "absorbed_light_that_frees_the_carrier_eV": {"HSE06": 3.3, "DD-r²SCAN": 3.52, "HISS": 3.89}, "doubts_on_the_cross_section": "The coupling along the line is very weak, as it is where symmetry forbids it, so other vibrations, or a band just past the edge, may carry the capture. With the coupling at v_Ti(-2) instead, HSE06 gives 2.4e-18 cm². An attractive centre often captures much faster through its hydrogen-like states.", "direct_multiphonon_cross_section_at_300_K_cm²": {"HSE06": 2.7e-17, "DD-r²SCAN": 1.1e-17, "HISS": 3.8e-18, "r²SCAN": 6.4e-17}, "its_range_among_the_hybrids_in_decades": 0.9, "in_HSE06": {"coupling_eV_per_u½Å": 0.001, "coupling_taken_at": "v_Ti(-1)", "Sommerfeld_factor_at_300_K": 1.7, "coefficient_at_300_K_cm³_per_s": 1.8e-10, "cross_section_cm²": {"150 K": 4e-17, "450 K": 2.2e-17}, "its_activation_energy_near_300_K_eV": -0.01}}, "agreement_between_methods": {"the_level_lies": {"in the gap's upper half": "HSE06, DD-r²SCAN and HISS", "in the gap's lower half": "r²SCAN"}, "the_lower_barrier_on_the_curves_is": {"neither, within 0.05 eV or both too high": "HSE06 and r²SCAN", "the electron's": "DD-r²SCAN and HISS"}, "the_electron's_capture_is": {"inverted": "HSE06, DD-r²SCAN and HISS", "not inverted": "r²SCAN"}, "the_hole's_capture_is": {"inverted": "HSE06, DD-r²SCAN and HISS", "not inverted": "r²SCAN"}, "range_of_λ_among_the_hybrids_as_percent_of_its_mean": 7}, "atoms_in_HSE06": {"orbital_that_takes_the_carrier": "By Löwdin's projections at x = 0.5 and one k-point, which can make like atoms differ, it has 52% on O1 (mostly p) and 33% on O2 (mostly p), and 1% on the half of the atoms that is furthest from the defect.", "bonds_and_near_distances_that_change_most_Å_from_-1_to_-2": ["Ti2–O2 2.403 → 2.059", "O4–O2 3.783 → 4.048", "Sr6–O2 2.846 → 2.650", "O5–O2 2.763 → 2.941", "O6–O2 2.777 → 2.946", "Sr6–O11 2.944 → 3.098", "Sr5–O2 2.766 → 2.618", "O1–O2 1.305 → 1.451", "Sr2–O1 2.495 → 2.353"], "shortest_distances_between_a_vacancy's_neighbours_Å": ["O–O 1.30 → 1.45 (2.76 in the perfect crystal)", "O–O 2.68 → 2.76 (2.77 in the perfect crystal)", "O–O 2.67 → 2.77 (2.77 in the perfect crystal)", "O–O 2.76 → 2.94 (2.77 in the perfect crystal)", "O–O 2.78 → 2.95 (2.77 in the perfect crystal)", "O–O 2.85 → 3.01 (2.76 in the perfect crystal)"], "columns": "atom | place at x = 0, in Å from the defect's middle | move to x = 1, in Å | moments at x = 0 and 1, in μB | Bader charges likewise", "nearest_atoms": ["O1 | -0.32 0.56 0.00 | -0.10 0.12 0.00 | 0.49 0.00 | -0.39 -0.71", "O2 | -1.61 0.37 -0.04 | -0.25 0.11 0.03 | 0.41 0.00 | -0.48 -0.81", "Ti1 | 2.26 1.95 -0.02 | -0.01 0.00 0.01 | 0.00 0.00 | 2.32 2.32", "O3 | -2.06 -2.44 -0.01 | 0.05 -0.08 0.01 | 0.01 0.00 | -1.24 -1.24", "O4 | 1.04 -2.33 0.08 | 0.01 0.00 -0.03 | 0.00 0.00 | -1.24 -1.24", "O5 | -0.49 -1.02 -2.16 | -0.04 -0.02 -0.01 | 0.00 0.00 | -1.23 -1.23", "O6 | -0.60 -0.98 2.17 | 0.02 -0.05 0.00 | 0.00 0.00 | -1.23 -1.22", "O7 | 3.27 0.21 -0.01 | 0.01 0.00 0.01 | 0.00 0.00 | -1.35 -1.37", "Sr1 | -0.62 1.89 2.08 | -0.01 -0.02 -0.07 | 0.01 0.00 | 1.63 1.61", "Sr2 | -0.61 1.91 -2.08 | -0.02 -0.02 0.06 | 0.01 0.00 | 1.63 1.61", "O8 | 2.00 1.68 -1.87 | 0.01 -0.01 0.00 | 0.00 0.00 | -1.37 -1.37", "O9 | 2.08 1.64 1.93 | -0.04 0.02 -0.01 | 0.00 0.00 | -1.38 -1.38", "Sr3 | 2.09 -0.95 -1.99 | -0.03 0.01 0.04 | 0.00 0.00 | 1.64 1.64", "Sr4 | 2.09 -0.96 1.99 | -0.03 0.01 -0.03 | 0.00 0.00 | 1.64 1.64", "O10 | 0.88 3.20 0.09 | 0.06 0.10 -0.04 | 0.01 0.00 | -1.34 -1.35", "Sr5 | -3.20 -0.89 -1.92 | 0.07 0.01 0.07 | 0.00 0.00 | 1.64 1.64", "Sr6 | -3.21 -0.92 1.92 | 0.08 0.02 -0.07 | 0.00 0.00 | 1.64 1.64", "Ti2 | -3.39 1.98 0.02 | 0.08 -0.04 0.00 | 0.01 0.00 | 2.34 2.37", "O11 | -4.79 -2.46 3.87 | -0.04 -0.04 0.02 | 0.00 0.00 | -1.35 -1.35"]}, "curves_in_HSE06": {"columns": "x | Q in u½Å | the cell's energy in eV above its own minimum, of v_Ti(-1) | of v_Ti(-2). Brackets mark a point that the curve leaves out, as one charge's electrons are changing their state there or before it, and a dash one that wasn't obtained.", "points": ["-1.34 | -4.06 | 2.625 | (5.587)", "-1.01 | -3.07 | 1.422 | (4.306)", "-0.68 | -2.07 | 0.618 | 3.168", "-0.35 | -1.05 | 0.151 | 2.111", "0.00 | 0.00 | 0.000 | 1.203", "0.25 | 0.76 | 0.074 | 0.692", "0.50 | 1.52 | 0.290 | 0.316", "0.75 | 2.28 | 0.640 | 0.082", "1.00 | 3.04 | 1.115 | 0.000", "1.33 | 4.04 | (1.877) | 0.158", "1.64 | 4.97 | (2.422) | 0.627", "1.93 | 5.85 | – | 1.434", "2.21 | 6.71 | – | 2.641"]}, "host_crystal": {"primitive_cell_Å": ["-5.5178 0.0000 0.0000", "0.0000 -5.5178 0.0000", "2.7589 2.7589 3.9129"], "supercell_matrix": [[-2, 1, 0], [-1, -1, 1], [2, 1, 3]], "nearest_image_Å": 12.3, "means_over_directions_in_r²SCAN": {"optical_permittivity": 5.65, "static_permittivity": 335.0, "mean_longitudinal_optical_phonon_meV": 91}, "masses_of_one_band_and_valley_in_HSE06": {"electron": {"density_of_states": 1.0, "harmonic_mean": 0.59}, "hole": {"density_of_states": 3.2, "harmonic_mean": 1.2}}}, "notes_on_the_results": {"notes_with_values_in_HSE06_unless_they_name_another_method": ["v_Ti(-1) is never the lowest charge (a negative U), by at least 0.14 eV: 0 and -4 are equal at 1.19 eV from the valence band's edge.", "This v_Ti(-2) lies 0.46 eV above the lowest that was found at that charge, and so is metastable. The level between the two charges' lowest states is at 1.33 eV from the valence band's edge.", "v_Ti(-2) is never the lowest charge (a negative U), by at least 0.27 eV: 0 and -4 are equal at 1.19 eV from the valence band's edge.", "In the search for starts, HSE06's perfect cell of this host gained energy by distorting, and a defect's two charges may take unequal parts of that gain."]}, "run_times": ["HSE06 relaxation and search for lower electronic states in our DFT code, 4 runs (129 atoms): 25 to 51 s each on one H100.", "HSE06 in our DFT code: both charges' relaxations, the points of both curves, and the searches for lower electronic states (129 atoms): 178 s on one H100.", "HSE06 relaxation of the perfect supercell, and band edges in the primitive cell, in our DFT code (130 atoms): 22 s on one H100.", "HSE06 electron–phonon couplings with the band edges in our DFT code (129 atoms): 128 s on one H100.", "DD-r²SCAN in our DFT code: both charges' relaxations, the points of both curves, and the searches for lower electronic states (129 atoms): 203 s on one H100.", "DD-r²SCAN relaxation of the perfect supercell, and band edges in the primitive cell, in our DFT code (130 atoms): 32 s on one H100.", "HISS in our DFT code: both charges' relaxations, the points of both curves, and the searches for lower electronic states (129 atoms): 234 s on one H100.", "HISS relaxation of the perfect supercell, and band edges in the primitive cell, in our DFT code (130 atoms): 38 s on one H100.", "r²SCAN in our DFT code: both charges' relaxations, the points of both curves, and the searches for lower electronic states (129 atoms): 809 s on 32 vCPUs (AMD EPYC 9755).", "r²SCAN relaxation of the perfect supercell, and band edges in the primitive cell, in our DFT code (130 atoms): 18 s on 32 vCPUs (Intel Xeon)."]}